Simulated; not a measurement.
{"material": "Pm-3m FeRh(100) on P3₁21 Te(10-10)", "family": "metals on semiconductors and insulators", "design": {"substrate": "Te", "film": "FeRh", "fit": 1}, "method": "One abrupt interface between two stoichiometric slabs in vacuum, at 0 K, with the film strained to the substrate. Indices are on the axes of each space group's standard setting. Each crystal was relaxed beforehand in r²SCAN+rVV10 in VASP. The learned potential PET-MAD ranked its faces and endings, and with D3 chose the arrangement, and but for magnetic metals and some other magnets set the film's thinning and inner displacements and each slab's far face, which DFT holds as they are. r²SCAN+rVV10 in our DFT code (PAW, 480 eV, dipole correction) relaxed up to 6 Å on each side of the interface, and the same atoms of each slab alone, for up to three pairs of endings. The values are those of the pair with the highest work of separation less the cost of its two cuts, which is the potential's less what the bare slabs gain in DFT. Band edges are those of the unstrained bulk crystals in HSE06, plus any spin–orbit shift from r²SCAN in VASP, lined up by the atoms' potentials in each slab's middle, and followed to the interface along any field there.", "check_against_measurements": {"summary": "The barriers were compared with published measurements on 249 pairs, whatever face was measured and with a pair's two barriers related by its measured gap, and were 0.45 eV off for electrons and 0.53 for holes (root mean square), with the largest misses on wide gaps. Their differences between two substrates under one metal beat predicting none, though for electrons only narrowly without the gaps of over 5 eV, but those between two metals on one substrate didn't: they were 0.44 eV off against 0.38, though 70% of those measured at 0.2 eV or more had the right sign. The works were compared with those of 62 pairs, mostly from liquid drops on ceramics or glass and then raised by 28% (the median by which the solid metals' calculated surface energies exceed their liquids' measured surface tensions), and were 0.76 J/m² too high on average, most of all on nitrides, SiC and diamond, and their differences were worse than predicting none (1.04 against 0.54 J/m²). The dipole is unchecked. Where two metals' barriers were calculated to differ by 0.65 eV or more, the measured difference was typically a third of that, so a ranking of metals is the calculation's, and may not hold in real contacts. The 25 electron barriers that were calculated at 0.6 eV or less, with 1.5 eV or more for holes, were 0.5 eV too low on average. About a fifth of the library was added after this comparison: most of its magnets, ordered alloys and semimetals, every crystal of over 24 atoms, and those with Pr, Nd or a noble gas. Eleven electron barriers with those metals, seven of them Cr's, were then 0.77 eV off, or 0.43 without Cr on BN, which was 2.2 eV too low. Three more were stopped unfinished.", "properties": {"electron barrier": {"bar": "missed, with an error in a change of substrate of 0.63 eV, against a bar of 0.40 and 1.31 for predicting no change", "least_change_taken_as_resolved": "0.65 eV"}, "hole barrier": {"bar": "missed, with an error in a change of substrate of 0.80 eV, against a bar of 0.40 and 1.71 for predicting no change", "least_change_taken_as_resolved": "0.8 eV"}}, "failed": {"a barrier's change between two metals on one substrate": "an error of 0.44 eV, against a bar of 0.40 and 0.38 for predicting no change", "work of separation": "an error in a change of 1.04 J/m², against a bar of 0.45 and 0.54 for predicting no change"}}, "known_limit": "Against measurements of liquid metals on crystals with a gap, this method's works of separation did worse than predicting no change. They are those of ideal, clean faces, and can be many times the measured ones, above all on diamond, SiC and nitrides.", "warnings": ["r²SCAN often makes a magnetic metal's moments too large, as it may FeRh's.", "Nothing tests how far the two crystals would react in time, or whether this interface could be grown. Other faces, endings or oxygen contents can give very different values."], "caution": "Some of these results are doubtful; see the notes after them.", "substrate": {"formula": "Te", "space_group": "P3_121", "lattice_lengths_A": [4.467, 4.467, 5.95], "face": "(10-10)", "cells_in_the_ending": 1, "outer_planes_before_relaxing": "Te, Te at 1.0 Å, Te at 2.1 Å", "hse06_gap_eV": 0.41, "r2scan_rvv10_gap_without_spin_orbit_coupling_eV": 0.34, "spin_orbit_coupling_included": true, "bare_ionisation_energy_eV": 4.7, "bare_electron_affinity_eV": 4.29}, "film": {"formula": "FeRh", "space_group": "Pm-3m", "lattice_lengths_A": [2.984, 2.984, 2.984], "face": "(100)", "cells_in_the_ending": 1, "outer_planes_before_relaxing": "Rh, Fe at 1.5 Å, Rh at 3.0 Å", "on_the_relaxed_bare_face": "each element's outermost atom lies at a depth of 0.0 Å for Rh and 1.3 Å for Fe", "note": "The lattice lengths are the unstrained crystal's, and the bare levels the strained film's.", "bare_work_function_eV": 4.38}, "fit": "6 cells of FeRh(100) on 2 of Te(10-10), with [010] along [0001], in 53.2 Å² and 84 atoms; the film is strained by −0.2% and −0.3% in the plane and +0.3% along its normal", "values": {"electron_barrier_eV": 0.36, "hole_barrier_eV": 0.05, "work_of_separation_J_per_m2": 2.58, "shortest_distance_across_A": 2.59, "interface_dipole_eV": -0.27}, "standard_errors": {}, "definitions": {"electron_barrier_eV": "The substrate's conduction edge less the Fermi level.", "hole_barrier_eV": "The Fermi level less the substrate's valence edge.", "work_of_separation_J_per_m2": "The energy to part the interface into two relaxed slabs, with the film still strained.", "shortest_distance_across_A": "The shortest distance between an atom of the substrate and one of the film.", "interface_dipole_eV": "How far joining raises the film's levels against the substrate's, from where a common vacuum level puts them."}, "search": ["the learned potential PET-MAD, with D3's dispersion, relaxed 32 placings of 2 pairs of endings, and has a work of separation of 2.48 J/m² for this one", "Te ends, before relaxing and in one cell of its face, in Te, Te at 1.0 Å, Te at 2.1 Å", "FeRh ends, before relaxing and in one cell of its face, in Rh, Fe at 1.5 Å, Rh at 3.0 Å", "the potential has no spin, and was given V in place of Fe", "in the search, magnetic FeRh kept its bulk's structure throughout"], "other_endings": ["in the same DFT with FeRh ending in Fe, Rh at 1.5 Å, Fe at 3.0 Å, which ranks 0.62 J/m² behind: electron barrier 0.50 eV, hole barrier −0.08 eV, dipole −1.12 eV and work of separation 2.18 J/m², with a bare work function of 3.67 eV for FeRh and Fe–Te nearest across (its joined cell's furthest atom, of Te, moved 2.70 Å; less sure, for charge in r²SCAN's own bands, a negative barrier, a rearranged joined cell and the start of a reaction or of mixing)"], "bonding": "shortest distance across 2.59 Å (Rh–Te, the film's atom first); contacts within 1.17 times their covalent radii and 0.7 Å of both atoms' shortest: Rh–Te 26.3 per nm² at 2.59–2.92 Å, Fe–Te 1.9 per nm² at 3.15 Å", "magnetism": ["bulk FeRh is ferromagnetic, with 3.4 µB on Fe and 1.1 µB on Rh and 4.4 µB for each formula unit, which came lowest from 4 collinear starts in VASP's r²SCAN before it was relaxed, by 55 meV for each magnetic atom; longer and non-collinear orders weren't tried, and the real crystal's may differ", "in our DFT code's spheres, which differ from VASP's, its magnetic atoms nearest the interface have 3.3 to 3.5 µB on Fe, against 3.4 µB on Fe at the bare face; inside the slab they have 3.4 µB on Fe", "with spins started as in the bulk, the joined cell has 102.8 µB, and its parts 106.8"], "moments_of_the_structures_atoms_bohr_magnetons": [0.0, -0.0, 0.0, -0.0, 0.0, 0.0, 0.0, -0.0, 0.0, 0.0, -0.01, 0.0, -0.01, 0.01, -0.0, -0.03, -0.04, -0.02, -0.0, -0.0, -0.0, -0.0, -0.0, 0.0, -0.0, -0.0, 0.0, -0.0, -0.0, 0.0, -0.01, -0.02, -0.0, -0.02, -0.04, -0.02, 3.4, 1.03, 3.43, 1.1, 3.44, 1.09, 3.38, 0.68, 3.4, 1.04, 3.44, 1.1, 3.45, 1.09, 3.47, 0.67, 3.39, 1.04, 3.43, 1.1, 3.44, 1.04, 3.38, 0.32, 3.4, 1.04, 3.44, 1.1, 3.44, 1.1, 3.43, 0.64, 3.39, 1.03, 3.43, 1.1, 3.45, 1.1, 3.33, 0.69, 3.41, 1.04, 3.44, 1.11, 3.44, 1.08, 3.43, 0.68], "structure": {"cell_A": [[0.0, 5.95, 0.0], [-8.933, 0.0, 0.0], [0.0, 0.0, 48.0]], "symbols": "Te Te Te Te Te Te Te Te Te Te Te Te Te Te Te Te Te Te Te Te Te Te Te Te Te Te Te Te Te Te Te Te Te Te Te Te Fe Rh Fe Rh Fe Rh Fe Rh Fe Rh Fe Rh Fe Rh Fe Rh Fe Rh Fe Rh Fe Rh Fe Rh Fe Rh Fe Rh Fe Rh Fe Rh Fe Rh Fe Rh Fe Rh Fe Rh Fe Rh Fe Rh Fe Rh Fe Rh", "substrate_atoms": 36, "positions_from_the_learned_potential_A": [[-1.72, 5.84, 7.08], [-3.4, 1.9, 7.99], [-1.65, 3.88, 9.1], [-3.89, 5.94, 11.0], [-1.18, 1.98, 12.01], [-3.87, 3.97, 13.04], [-1.64, 0.0, 14.85], [-3.42, 1.98, 15.88], [-1.64, 3.97, 16.9], [-3.87, 0.0, 18.72], [-1.18, 1.98, 19.75], [-3.87, 3.97, 20.77], [-1.64, 0.0, 22.59], [-3.42, 1.98, 23.61], [-1.59, 3.89, 24.69], [-4.83, 0.47, 26.23], [-2.56, 1.55, 28.23], [-4.25, 4.52, 28.54], [-6.18, 5.84, 7.08], [-7.86, 1.9, 7.99], [-6.12, 3.88, 9.1], [-8.36, 5.94, 11.0], [-5.65, 1.98, 12.01], [-8.34, 3.97, 13.04], [-6.11, 0.0, 14.85], [-7.88, 1.98, 15.88], [-6.11, 3.97, 16.9], [-8.34, 0.0, 18.72], [-5.65, 1.98, 19.75], [-8.34, 3.97, 20.77], [-6.11, 0.0, 22.59], [-7.88, 1.98, 23.61], [-6.1, 4.14, 24.77], [-0.44, 1.35, 26.4], [-6.82, 1.52, 28.76], [-0.63, 4.47, 28.74], [-0.81, 4.48, 40.92], [-8.26, 0.02, 39.43], [-0.81, 4.48, 37.93], [-8.26, 0.02, 36.43], [-0.81, 4.48, 34.94], [-8.26, 0.02, 33.44], [-0.81, 4.48, 31.94], [-8.26, 0.02, 30.45], [-6.77, 4.48, 40.92], [-5.28, 0.02, 39.43], [-6.77, 4.48, 37.93], [-5.28, 0.02, 36.43], [-6.77, 4.48, 34.94], [-5.28, 0.02, 33.44], [-6.77, 4.48, 31.94], [-5.28, 0.02, 30.45], [-3.79, 4.48, 40.92], [-2.3, 0.02, 39.43], [-3.79, 4.48, 37.93], [-2.3, 0.02, 36.43], [-3.79, 4.48, 34.94], [-2.3, 0.02, 33.44], [-3.79, 4.48, 31.94], [-2.3, 0.02, 30.45], [-0.81, 1.51, 40.92], [-8.26, 2.99, 39.43], [-0.81, 1.51, 37.93], [-8.26, 2.99, 36.43], [-0.81, 1.51, 34.94], [-8.26, 2.99, 33.44], [-0.81, 1.51, 31.94], [-8.26, 2.99, 30.45], [-6.77, 1.51, 40.92], [-5.28, 2.99, 39.43], [-6.77, 1.51, 37.93], [-5.28, 2.99, 36.43], [-6.77, 1.51, 34.94], [-5.28, 2.99, 33.44], [-6.77, 1.51, 31.94], [-5.28, 2.99, 30.45], [-3.79, 1.51, 40.92], [-2.3, 2.99, 39.43], [-3.79, 1.51, 37.93], [-2.3, 2.99, 36.43], [-3.79, 1.51, 34.94], [-2.3, 2.99, 33.44], [-3.79, 1.51, 31.94], [-2.3, 2.99, 30.45]], "relaxed_positions_A": [[-1.72, 5.84, 7.08], [-3.4, 1.9, 7.99], [-1.65, 3.88, 9.1], [-3.89, 5.94, 11.0], [-1.18, 1.98, 12.01], [-3.87, 3.97, 13.04], [-1.64, 0.0, 14.85], [-3.42, 1.98, 15.88], [-1.64, 3.97, 16.9], [-3.87, 0.0, 18.72], [-1.18, 1.98, 19.75], [-3.87, 3.97, 20.77], [-1.64, 0.0, 22.59], [-3.42, 1.98, 23.61], [-1.51, 3.86, 24.7], [-4.42, 0.45, 26.0], [-2.62, 1.85, 28.08], [-4.38, 4.79, 28.78], [-6.18, 5.84, 7.08], [-7.86, 1.9, 7.99], [-6.12, 3.88, 9.1], [-8.36, 5.94, 11.0], [-5.65, 1.98, 12.01], [-8.34, 3.97, 13.04], [-6.11, 0.0, 14.85], [-7.88, 1.98, 15.88], [-6.11, 3.97, 16.9], [-8.34, 0.0, 18.72], [-5.65, 1.98, 19.75], [-8.34, 3.97, 20.77], [-6.11, 0.0, 22.59], [-7.88, 1.98, 23.61], [-6.13, 4.08, 24.7], [-0.43, 1.47, 26.39], [-6.94, 1.81, 28.88], [-0.63, 4.74, 28.78], [-0.99, 4.77, 40.96], [-8.44, 0.3, 39.46], [-0.99, 4.77, 37.96], [-8.44, 0.3, 36.47], [-1.0, 4.76, 34.97], [-8.47, 0.31, 33.48], [-1.08, 4.8, 31.92], [-8.42, 0.32, 30.55], [-6.95, 4.77, 40.96], [-5.46, 0.3, 39.46], [-6.95, 4.77, 37.96], [-5.46, 0.3, 36.47], [-6.95, 4.77, 34.94], [-5.43, 0.31, 33.48], [-6.96, 4.77, 31.98], [-5.49, 0.33, 30.58], [-3.97, 4.77, 40.96], [-2.48, 0.3, 39.46], [-3.97, 4.77, 37.96], [-2.48, 0.3, 36.47], [-3.97, 4.76, 34.96], [-2.48, 0.31, 33.51], [-3.88, 4.79, 31.92], [-2.5, 0.17, 30.07], [-0.99, 1.79, 40.96], [-8.44, 3.28, 39.46], [-0.99, 1.79, 37.96], [-8.44, 3.28, 36.47], [-0.99, 1.8, 34.97], [-8.47, 3.29, 33.47], [-1.08, 1.76, 31.87], [-8.42, 3.26, 30.57], [-6.95, 1.79, 40.96], [-5.46, 3.28, 39.46], [-6.95, 1.79, 37.96], [-5.46, 3.28, 36.47], [-6.95, 1.8, 34.94], [-5.43, 3.29, 33.48], [-6.95, 1.79, 32.03], [-5.47, 3.27, 30.59], [-3.97, 1.79, 40.96], [-2.48, 3.28, 39.46], [-3.97, 1.79, 37.96], [-2.48, 3.28, 36.47], [-3.97, 1.8, 34.97], [-2.48, 3.28, 33.48], [-3.88, 1.76, 31.88], [-2.44, 3.27, 30.34]], "largest_force_eV_per_A": 0.057}, "notes_on_the_results": {"warnings": ["Real FeRh is ferromagnetic only above about 370 K, and an antiferromagnet below that (Barton et al., Sci. Rep. 7, 44397).", "The joined cell has rearranged, moving an atom of Te in Te by 1.9 Å, and another search could end elsewhere.", "The crystals have begun to react or mix, and the values include that. These atoms have lost at least half of their shortest bonds to their own crystal, and are bonded to the other: 1 Te of Te (from Te to Rh)."]}, "run_times": ["structure search with the learned potential PET-MAD and D3 (84 atoms): 136 s on 16 vCPUs (AMD EPYC).", "r²SCAN+rVV10 potentials and edges of a bulk crystal in our DFT code (3 atoms): 4 s on 16 vCPUs (AMD EPYC).", "HSE06 band edges of a bulk crystal in our DFT code (3 atoms): 7 s on 16 vCPUs (AMD EPYC).", "r²SCAN+rVV10 relaxation of a slab in our DFT code, 7 runs (36 to 84 atoms): 32 to 4,054 s each on 16 vCPUs (AMD EPYC).", "r²SCAN+rVV10 single point of a slab in our DFT code, 2 runs (84 atoms): 381 to 2,171 s each on 60 vCPUs (AMD EPYC, Intel Xeon).", "r²SCAN+rVV10 single point of a slab in our DFT code, 3 runs (36 to 48 atoms): 38 to 166 s each on 16 vCPUs (AMD EPYC, Intel Xeon)."]}